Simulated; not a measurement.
{"material": "amorphous SiO₂/largely crystalline HfO₂ with an oxide layer of 75% U and 25% Te", "family": "dipole layers between amorphous silica and largely crystalline hafnia", "design": {"dopant": "Te", "codopant": "U", "share": 75}, "added_cations_1e14_per_cm2": {"Te": 1.81, "U": 5.44}, "method": "Learned potentials made this structure. NEP89 quenched the two films, and PET-MAD relaxed them, and then, with every mass set to 25 u, melted the middle of the stack at 5000 K, held it at 3200 K for 4.5 ps, cooled it to 1400 K in 9 ps and then to 100 K, and relaxed it. r²SCAN at 500 eV (PAW, Γ point, dipole correction) then relaxed it for up to 12 steps, towards 0.12 eV/Å. Atoms tagged 0 stayed where the potentials put them, and those tagged 2 moved as one body. The undoped stacks' and crystalline oxides' values were calculated beforehand in the DFT code, with the same PAW files. A threshold shift is the vacuum step of a blank, which is the same stack with a layer of HfO₂, less this stack's.", "check_against_measurements": "This method missed its check: for six elements, differences between mean shifts were 0.32 V off, where 0.25 was allowed and predicting no change gives 0.44. That supports a large change's direction, and not its size. The other quantities are unchecked. No measured shift was compared for Te. No measured shift was compared for U.", "limits": "There is no silicon channel, gate metal or fixed charge, and the layer was put at the interface by hand. The potentials have no explicit long-range electrostatics. PET-MAD's energies favour large dipoles more than r²SCAN's do, so it probably exaggerates differences between layers. The slab's free faces can set its gap. The melt's height is fixed by an assumed volume for each oxide, which the added thickness mostly repeats.", "note": "This is one small glass. Its step scatters from glass to glass by 0.6 to 1.2 V, depending on the layer, so only the mean of many is a prediction. A state's shares are as the DFT code divides it among the atoms, and another division would give other shares.", "zero_of_the_shifts": "The blank only adds HfO₂ to HfO₂, which should shift nothing, yet its vacuum step lies 0.26 ± 0.05 V from that of the stack with no layer, for an unknown cause. So the zero of these shifts is unsure by about that much, and those from the blank were mostly more negative than the measured ones.", "threshold_shift_of_all_cells_V": {"mean": -0.305, "standard_error": 0.071, "cells": 121, "mean_from_the_stack_with_no_layer": -0.029}, "r2SCAN": {"vacuum_step_hafnia_less_silica_eV": -2.148, "slab_gap_eV": 1.277, "highest_filled_state_shares": {"Si": 0.02, "O": 0.94, "Hf": 0.0, "Te": 0.0, "U": 0.03}, "lowest_empty_state_shares": {"Si": 0.0, "O": 0.1, "Hf": 0.01, "Te": 0.0, "U": 0.89}, "threshold_shift_V": 0.296, "largest_force_left_eV_per_angstrom": 0.058, "dopants": {"Te": {"effective_coordination_number": 3.22, "oxygen_bond_angstrom": 1.92, "share_of_its_oxygens_on_Si": 0.14, "share_of_its_oxygens_on_Hf": 0.57}, "U": {"effective_coordination_number": 4.36, "oxygen_bond_angstrom": 2.006, "share_of_its_oxygens_on_Si": 0.34, "share_of_its_oxygens_on_Hf": 0.38}}, "Si_O_Si_bridges": 40, "oxygens_on_one_Si": 16, "O_O_bonds": 0}, "structure_from_the_learned_potentials": {"cell_angstrom": [10.5, 10.5, 30.0], "elements": "Si Si Si O O O O O Si O O O O O O O O O Si O Si O O O Si O O O O O Si O Si O O Si Si O Si Si Si O O O Si O O O Si O O Si O Si Si O O O O O O O O Si O O O Si Si O Si Si Hf O O Hf Hf O Hf O O O O O O Hf O Hf O Hf Hf O O Hf Hf O O O O Hf O O Hf O O O O Hf Hf Hf O Hf O O O O O Hf O O O O O Hf O Hf Hf O Hf O O O Hf O Hf O O O O O Hf O O O Te O O U O U U O O Te O O O O U O O O O U O O O O O O U O O O", "tags": "101000110010010110110100101010110101100011110110011011010001100101011000122122212221121222221212122211121121112211112121112121221111222221211121111111111111111111111111111111", "positions_angstrom": [[6.652, 5.937, 13.125], [5.356, 6.507, 5.619], [5.237, 2.406, 8.784], [4.18, 5.397, 5.458], [1.628, 4.806, 5.387], [1.114, 8.47, 7.553], [5.135, 1.618, 10.153], [6.439, 1.31, 12.275], [8.049, 5.33, 5.831], [6.78, 2.412, 8.284], [2.812, 7.159, 12.37], [6.089, 2.103, 5.767], [2.906, 4.525, 7.683], [4.251, 6.942, 15.77], [0.042, 10.028, 5.755], [9.806, 3.643, 11.745], [4.829, 3.989, 8.932], [6.75, 5.894, 5.026], [3.738, 5.3, 8.858], [7.3, 10.286, 14.18], [1.043, 8.726, 5.961], [5.583, 7.919, 9.474], [2.514, 9.02, 5.402], [9.442, 9.755, 8.087], [0.721, 1.799, 9.222], [4.476, 9.098, 7.306], [7.912, 4.931, 12.912], [7.927, 3.803, 6.34], [5.52, 9.603, 11.313], [8.487, 1.21, 6.536], [10.462, 4.409, 10.484], [2.09, 1.057, 9.727], [0.017, 8.71, 8.711], [0.983, 5.526, 11.12], [3.513, 2.834, 5.746], [2.456, 0.155, 11.057], [10.219, 0.015, 11.172], [0.571, 7.324, 5.301], [4.574, 1.642, 6.119], [4.758, 7.742, 8.139], [7.79, 0.792, 13.019], [9.995, 1.25, 10.142], [1.204, 2.912, 19.521], [6.958, 6.978, 14.345], [0.358, 5.767, 5.74], [0.825, 3.383, 9.548], [0.234, 9.265, 10.225], [5.62, 6.753, 7.202], [9.351, 6.058, 8.266], [3.844, 5.818, 10.384], [9.282, 4.985, 9.496], [4.083, 9.208, 5.725], [1.115, 0.212, 12.016], [1.534, 6.165, 12.531], [9.804, 0.37, 6.959], [9.669, 7.401, 9.037], [4.896, 7.964, 5.0], [0.142, 5.61, 7.361], [4.504, 1.344, 7.723], [9.79, 8.677, 15.085], [0.267, 7.058, 13.109], [0.369, 1.413, 7.663], [4.37, 0.25, 5.301], [6.401, 2.231, 20.087], [9.456, 5.36, 5.004], [2.994, 9.184, 10.579], [3.315, 7.041, 8.306], [5.215, 0.679, 11.444], [8.979, 3.711, 13.138], [8.207, 6.273, 7.152], [3.06, 4.377, 6.059], [7.349, 2.369, 6.748], [9.82, 2.442, 18.926], [9.881, 5.206, 24.944], [6.385, 8.012, 24.999], [8.399, 10.428, 20.769], [1.135, 9.164, 24.568], [9.883, 10.455, 24.945], [8.132, 3.913, 24.573], [2.989, 9.11, 21.12], [1.133, 7.694, 23.177], [1.132, 5.169, 22.986], [2.882, 5.206, 24.939], [8.192, 6.537, 19.424], [1.32, 9.938, 16.722], [2.883, 1.33, 23.469], [6.107, 6.922, 17.706], [8.135, 9.162, 24.572], [6.38, 2.763, 25.0], [6.382, 1.326, 23.474], [1.133, 3.914, 24.567], [8.131, 2.442, 23.186], [10.116, 3.365, 17.247], [2.884, 6.58, 23.469], [8.14, 5.204, 20.918], [4.642, 10.419, 22.987], [3.322, 3.376, 12.087], [2.884, 8.016, 24.995], [4.638, 5.17, 22.988], [4.634, 3.913, 24.57], [4.274, 4.298, 15.586], [2.804, 1.189, 21.458], [1.147, 10.493, 20.719], [8.134, 7.693, 23.183], [9.87, 9.107, 21.152], [4.589, 4.411, 18.531], [8.132, 5.166, 22.989], [2.653, 7.537, 19.912], [3.026, 9.745, 17.664], [0.779, 4.117, 15.848], [4.636, 7.694, 23.181], [9.881, 1.327, 23.472], [2.693, 0.536, 19.233], [3.662, 0.73, 11.994], [3.004, 7.681, 17.906], [6.396, 6.271, 21.349], [8.132, 10.417, 22.99], [1.166, 4.649, 20.822], [6.382, 5.204, 24.946], [6.58, 9.056, 20.866], [4.469, 1.797, 14.459], [9.612, 3.922, 20.377], [1.132, 10.419, 22.985], [3.069, 2.761, 18.673], [9.886, 8.015, 24.995], [4.334, 0.088, 20.738], [4.637, 9.164, 24.57], [1.131, 2.442, 23.178], [9.944, 7.652, 19.736], [9.835, 6.31, 21.389], [3.104, 3.864, 20.555], [6.372, 1.118, 21.316], [6.384, 6.577, 23.473], [4.634, 2.444, 23.18], [9.882, 6.578, 23.471], [6.384, 10.454, 24.948], [2.884, 10.456, 24.938], [4.952, 1.872, 19.443], [2.881, 2.766, 24.993], [6.464, 3.791, 20.576], [4.668, 5.109, 20.848], [7.809, 1.764, 19.403], [9.884, 2.765, 24.997], [9.915, 1.194, 21.367], [2.941, 0.969, 15.138], [5.39, 4.974, 13.348], [10.28, 0.488, 19.045], [4.454, 7.788, 11.209], [8.318, 9.181, 19.088], [4.08, 5.779, 17.167], [6.419, 7.982, 19.254], [7.11, 9.063, 16.564], [3.127, 1.522, 16.993], [9.744, 6.834, 14.711], [1.062, 6.196, 19.568], [8.902, 10.465, 12.104], [8.449, 2.216, 13.473], [4.799, 9.441, 19.025], [3.748, 3.81, 13.766], [9.264, 0.836, 16.518], [2.848, 6.16, 21.418], [2.352, 4.309, 17.374], [9.987, 7.904, 17.634], [9.71, 9.675, 17.026], [1.158, 8.836, 19.432], [6.197, 6.835, 11.844], [9.876, 4.173, 14.401], [4.229, 9.928, 16.062], [4.884, 8.675, 13.65], [4.542, 6.719, 19.66], [5.992, 8.828, 15.08], [1.956, 5.124, 13.703], [0.571, 6.134, 15.886], [1.977, 2.736, 14.892]]}, "structure_after_r2SCAN": {"cell_angstrom": [10.5, 10.5, 30.0], "elements": "Si Si Si O O O O O Si O O O O O O O O O Si O Si O O O Si O O O O O Si O Si O O Si Si O Si Si Si O O O Si O O O Si O O Si O Si Si O O O O O O O O Si O O O Si Si O Si Si Hf O O Hf Hf O Hf O O O O O O Hf O Hf O Hf Hf O O Hf Hf O O O O Hf O O Hf O O O O Hf Hf Hf O Hf O O O O O Hf O O O O O Hf O Hf Hf O Hf O O O Hf O Hf O O O O O Hf O O O Te O O U O U U O O Te O O O O U O O O O U O O O O O O U O O O", "tags": "101000110010010110110100101010110101100011110110011011010001100101011000122122212221121222221212122211121121112211112121112121221111222221211121111111111111111111111111111111", "positions_angstrom": [[6.527, 5.82, 13.235], [5.356, 6.507, 5.619], [5.239, 2.394, 8.79], [4.18, 5.397, 5.458], [1.628, 4.806, 5.387], [1.114, 8.47, 7.553], [5.142, 1.566, 10.146], [6.336, 1.216, 12.329], [8.049, 5.33, 5.831], [6.78, 2.412, 8.284], [2.754, 7.047, 12.437], [6.089, 2.103, 5.767], [2.906, 4.525, 7.683], [4.082, 6.589, 15.92], [0.042, 10.028, 5.755], [9.644, 3.555, 11.725], [4.822, 3.979, 8.966], [6.75, 5.894, 5.026], [3.73, 5.286, 8.85], [7.222, 10.186, 14.206], [1.043, 8.726, 5.961], [5.526, 7.86, 9.525], [2.514, 9.02, 5.402], [9.442, 9.755, 8.087], [0.677, 1.767, 9.234], [4.476, 9.098, 7.306], [7.819, 4.857, 13.003], [7.927, 3.803, 6.34], [5.424, 9.527, 11.339], [8.487, 1.21, 6.536], [10.39, 4.353, 10.527], [2.032, 0.992, 9.741], [0.017, 8.71, 8.711], [0.896, 5.409, 11.287], [3.513, 2.834, 5.746], [2.374, 0.101, 11.074], [10.151, -0.017, 11.177], [0.571, 7.324, 5.301], [4.574, 1.642, 6.119], [4.758, 7.742, 8.139], [7.705, 0.703, 13.038], [9.941, 1.212, 10.144], [0.863, 2.523, 19.526], [6.803, 6.9, 14.436], [0.358, 5.767, 5.74], [0.788, 3.34, 9.611], [0.202, 9.245, 10.243], [5.62, 6.753, 7.202], [9.351, 6.058, 8.266], [3.739, 5.778, 10.391], [9.28, 4.99, 9.509], [4.083, 9.208, 5.725], [1.041, 0.189, 12.042], [1.504, 6.03, 12.672], [9.804, 0.37, 6.959], [9.669, 7.401, 9.034], [4.896, 7.964, 5.0], [0.142, 5.61, 7.361], [4.504, 1.344, 7.723], [9.59, 8.465, 15.274], [0.291, 6.937, 13.343], [0.369, 1.413, 7.663], [4.37, 0.25, 5.301], [6.102, 1.829, 20.203], [9.456, 5.36, 5.004], [2.902, 9.102, 10.64], [3.315, 7.041, 8.306], [5.142, 0.619, 11.431], [8.88, 3.615, 13.146], [8.207, 6.273, 7.152], [3.06, 4.377, 6.059], [7.349, 2.369, 6.748], [9.504, 2.044, 18.847], [9.56, 4.773, 25.066], [6.063, 7.58, 25.122], [8.11, 10.073, 20.904], [0.813, 8.731, 24.691], [9.562, 10.023, 25.067], [7.81, 3.48, 24.695], [2.672, 8.705, 21.236], [0.812, 7.261, 23.3], [0.81, 4.737, 23.108], [2.56, 4.773, 25.062], [7.857, 6.162, 19.595], [0.987, 9.619, 16.933], [2.562, 0.897, 23.592], [5.87, 6.638, 17.862], [7.813, 8.73, 24.695], [6.058, 2.33, 25.122], [6.06, 0.894, 23.597], [0.811, 3.481, 24.69], [7.809, 2.01, 23.309], [9.904, 3.124, 17.257], [2.562, 6.147, 23.592], [7.812, 4.763, 21.035], [4.32, 9.986, 23.109], [3.41, 3.304, 12.198], [2.562, 7.583, 25.117], [4.317, 4.737, 23.11], [4.312, 3.481, 24.692], [4.17, 3.985, 15.819], [2.485, 0.775, 21.574], [0.844, 10.086, 20.849], [7.812, 7.26, 23.306], [9.513, 8.672, 21.281], [4.314, 4.025, 18.738], [7.81, 4.734, 23.112], [2.332, 7.151, 20.019], [2.759, 9.384, 17.745], [0.616, 3.884, 15.941], [4.314, 7.261, 23.304], [9.559, 0.895, 23.595], [2.391, 0.14, 19.339], [3.594, 0.689, 11.97], [2.692, 7.3, 17.994], [6.058, 5.863, 21.444], [7.811, 9.985, 23.112], [0.783, 4.238, 20.9], [6.061, 4.771, 25.069], [6.15, 8.657, 21.066], [4.283, 1.48, 14.581], [9.246, 3.519, 20.335], [0.81, 9.986, 23.108], [2.784, 2.4, 18.799], [9.564, 7.582, 25.118], [4.024, -0.323, 20.861], [4.315, 8.731, 24.693], [0.809, 2.01, 23.301], [9.631, 7.229, 19.875], [9.543, 5.829, 21.503], [2.724, 3.46, 20.692], [6.089, 0.709, 21.426], [6.063, 6.144, 23.596], [4.312, 2.011, 23.303], [9.561, 6.146, 23.594], [6.062, 10.021, 25.071], [2.563, 10.024, 25.061], [4.64, 1.477, 19.583], [2.559, 2.333, 25.116], [6.145, 3.372, 20.739], [4.321, 4.689, 20.944], [7.502, 1.4, 19.495], [9.562, 2.332, 25.12], [9.62, 0.783, 21.52], [2.722, 0.718, 15.233], [5.336, 4.81, 13.594], [9.927, 0.072, 19.24], [4.351, 7.705, 11.235], [7.9, 8.826, 19.251], [3.857, 5.459, 17.326], [6.092, 7.589, 19.48], [6.939, 8.933, 16.63], [2.848, 1.189, 17.102], [9.66, 6.631, 14.832], [0.743, 5.802, 19.668], [8.824, 10.415, 12.108], [8.339, 2.13, 13.515], [4.465, 9.03, 19.145], [3.706, 3.599, 13.925], [9.011, 0.648, 16.922], [2.535, 5.772, 21.52], [2.146, 4.025, 17.484], [9.585, 7.562, 17.784], [9.404, 9.376, 17.237], [0.818, 8.426, 19.572], [6.035, 6.692, 11.953], [9.836, 4.034, 14.384], [3.955, 9.606, 16.142], [4.779, 8.608, 13.691], [4.221, 6.317, 19.74], [5.877, 8.765, 15.113], [1.995, 4.963, 13.809], [0.449, 5.918, 16.021], [1.837, 2.514, 14.978]]}, "run_times": ["melt and quench of 2 cells with the learned potential PET-MAD, 64 runs (174 atoms): 2,227 to 6,177 s each on 4 vCPUs (AMD EPYC, Intel Xeon).", "r²SCAN relaxation, 127 runs (174 atoms): 573 to 6,241 s each on 16 vCPUs (AMD EPYC, Intel Xeon).", "HSE06 single point, 4 runs (174 atoms): 844 to 1,177 s each on 16 vCPUs (AMD EPYC)."]}